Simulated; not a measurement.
{"material": "amorphous SiO₂/largely crystalline HfO₂ with an oxide layer of 50% B and 50% Ba, at 10.9×10¹⁴ cations/cm²", "family": "thinner and thicker dipole layers between amorphous silica and largely crystalline hafnia", "design": {"dopant": "B", "codopant": "Ba", "share": 50, "cations": 12}, "added_cations_1e14_per_cm2": {"B": 5.44, "Ba": 5.44}, "method": "Learned potentials made this structure. NEP89 quenched the two films, and PET-MAD relaxed them, and then, with every mass set to 25 u, melted the middle of the stack at 5000 K, held it at 3200 K for 4.5 ps, cooled it to 1400 K in 9 ps and then to 100 K, and relaxed it. r²SCAN at 500 eV (PAW, Γ point, dipole correction) then relaxed it for up to 12 steps, towards 0.12 eV/Å. Atoms tagged 0 stayed where the potentials put them, and those tagged 2 moved as one body. The undoped stacks' and crystalline oxides' values were calculated beforehand in the DFT code, with the same PAW files. A threshold shift is the vacuum step of a blank, which is the same stack with a layer of HfO₂, less this stack's. The blank's layer has as many cations as this one. What HSE06 adds to the blank is taken from a blank with eight. No cell was tested for whether bonds still join the silica to the hafnia.", "check_against_measurements": "At this dose the method failed its check. With La, Al and Y, mean shifts from the blank were 0.37 V off, where predicting no shift gives 0.29, though the three came out in the measured order. From the stack with no layer, which wasn't the check's zero, they were 0.20 V off. The measured values were interpolated or scaled from other doses, and the other elements and quantities are unchecked at this one. No measured shift was compared for B. No measured shift was compared for Ba.", "limits": "There is no silicon channel, gate metal or fixed charge, and the layer was put at the interface by hand. The potentials have no explicit long-range electrostatics. PET-MAD's energies favour large dipoles more than r²SCAN's do, so it probably exaggerates differences between layers. The slab's free faces can set its gap. The melt's height is fixed by an assumed volume for each oxide, which the added thickness mostly repeats.", "note": "This is one small glass. Its step scatters from glass to glass by 0.6 to 1.2 V, depending on the layer, so only the mean of many is a prediction. A state's shares are as the DFT code divides it among the atoms, and another division would give other shares.", "zero_of_the_shifts": "The blank only adds HfO₂ to HfO₂, which should shift nothing, yet its vacuum step lies 0.41 ± 0.05 V from that of the stack with no layer, for an unknown cause. So the zero of these shifts is unsure by about that much, and those from the blank were mostly more negative than the measured ones.", "threshold_shift_of_all_cells_V": {"mean": -1.171, "standard_error": 0.091, "cells": 126, "mean_from_the_stack_with_no_layer": -0.758}, "r2SCAN": {"vacuum_step_hafnia_less_silica_eV": -1.067, "slab_gap_eV": 3.437, "highest_filled_state_shares": {"O": 0.94, "Si": 0.03, "Hf": 0.0, "Ba": 0.02, "B": 0.0}, "lowest_empty_state_shares": {"O": 0.4, "Si": 0.0, "Hf": 0.59, "Ba": 0.0, "B": 0.0}, "threshold_shift_V": -0.002, "largest_force_left_eV_per_angstrom": 0.649, "dopants": {"B": {"effective_coordination_number": 2.73, "oxygen_bond_angstrom": 1.354, "share_of_its_oxygens_on_Si": 0.18, "share_of_its_oxygens_on_Hf": 0.59}, "Ba": {"effective_coordination_number": 5.2, "oxygen_bond_angstrom": 2.723, "share_of_its_oxygens_on_Si": 0.46, "share_of_its_oxygens_on_Hf": 0.38}}, "Si_O_Si_bridges": 42, "oxygens_on_one_Si": 11, "O_O_bonds": 0}, "HSE06_on_that_structure": {"vacuum_step_hafnia_less_silica_eV": -1.17, "slab_gap_eV": 4.51}, "structure_from_the_learned_potentials": {"cell_angstrom": [10.5, 10.5, 30.0], "elements": "O O Si O Si O Si O O O O Si O Si O O Si O O O O O O Si O O O O Si O O O Si Si Si O O Si O O Si O Si O O Si Si O O Si O Si Si O Si Si O O O O O O O O O O O Si O O Si Si O O Hf Hf O O O Hf Hf O O O O Hf Hf O Hf O Hf Hf O O O O O O O Hf Hf O O O O O O O O O Hf Hf O O O Hf Hf O O Hf O Hf O O O O Hf O Hf Hf O Hf Hf O O O O O Hf O Hf O O O O O O O Ba O B O Ba B O B O O Ba Ba O O O B Ba Ba O B B O O", "tags": "000011001110110101010000001100001000010110110011101011110100011001001010111221221112122122212111212211112111122112121222212221112221122212121221111111111111111111111111111", "positions_angstrom": [[2.664, 7.051, 7.234], [5.564, 3.476, 7.705], [6.219, 0.589, 6.735], [2.446, 10.055, 8.645], [4.083, 4.372, 12.458], [6.47, 1.495, 10.464], [6.163, 3.412, 6.205], [1.375, 8.033, 5.201], [7.729, 7.706, 13.114], [6.702, 6.619, 9.85], [10.033, 7.464, 11.904], [8.824, 4.387, 7.023], [4.938, 5.534, 11.668], [5.966, 2.962, 11.019], [7.292, 1.156, 7.847], [0.983, 5.656, 10.487], [5.41, 6.345, 5.711], [4.132, 7.033, 9.621], [6.736, 7.254, 5.402], [0.253, 10.476, 9.928], [0.376, 8.959, 7.452], [8.032, 5.595, 7.703], [9.531, 3.603, 8.263], [0.558, 3.048, 8.285], [3.46, 4.846, 8.284], [6.916, 9.828, 6.001], [3.623, 4.687, 13.924], [7.939, 9.892, 9.964], [0.179, 8.973, 5.854], [4.008, 6.889, 5.017], [3.392, 2.081, 8.305], [5.607, 4.732, 5.387], [1.311, 4.189, 11.032], [7.649, 8.38, 6.193], [3.836, 6.4, 8.161], [9.908, 4.815, 5.882], [5.872, 1.86, 5.738], [9.046, 6.724, 13.047], [5.21, 6.528, 7.31], [1.145, 8.087, 9.816], [10.184, 2.764, 13.192], [7.77, 8.082, 7.803], [5.333, 6.805, 10.733], [9.332, 6.826, 9.501], [9.162, 8.438, 5.555], [3.307, 0.58, 7.683], [7.904, 6.797, 8.778], [9.863, 6.537, 14.359], [0.437, 3.971, 12.36], [0.934, 4.253, 5.777], [2.825, 3.937, 11.497], [4.21, 3.451, 8.569], [7.293, 0.641, 9.388], [5.167, 3.058, 12.434], [0.908, 9.454, 8.923], [6.142, 8.244, 13.288], [0.987, 2.714, 5.155], [4.806, 3.398, 10.026], [1.383, 4.032, 7.306], [1.86, 5.415, 5.143], [4.829, 0.07, 7.431], [1.075, 3.09, 9.823], [8.594, 2.935, 12.67], [2.594, 0.757, 6.228], [7.766, 3.491, 6.223], [0.186, 1.352, 12.646], [0.278, 0.039, 5.348], [2.464, 6.873, 5.614], [5.47, 8.044, 11.753], [0.528, 1.597, 7.537], [0.108, 7.023, 10.449], [1.073, 1.298, 6.007], [1.519, 6.63, 17.656], [7.885, 4.707, 19.016], [8.932, 5.19, 20.837], [2.561, 8.735, 24.562], [1.091, 8.738, 23.168], [1.124, 0.558, 17.522], [9.062, 8.746, 22.961], [2.563, 1.733, 24.561], [8.811, 8.731, 20.836], [7.442, 8.838, 19.257], [10.18, 7.025, 21.299], [1.416, 10.486, 24.983], [7.699, 3.494, 21.148], [2.562, 5.231, 24.559], [10.479, 3.484, 23.446], [10.234, 1.814, 19.446], [7.816, 5.237, 24.546], [3.86, 6.984, 24.932], [5.225, 6.986, 23.456], [3.551, 1.756, 20.88], [3.859, 10.484, 24.937], [3.72, 6.017, 17.035], [7.699, 6.871, 20.829], [6.995, 6.446, 17.706], [9.062, 1.736, 22.964], [5.806, 2.936, 17.521], [1.094, 5.234, 23.163], [5.223, 10.485, 23.459], [3.724, 5.255, 20.829], [10.189, 8.771, 19.324], [4.922, 8.711, 19.282], [4.941, 7.042, 21.297], [3.808, 8.739, 22.976], [10.239, 3.516, 21.313], [1.132, 3.026, 17.52], [4.974, 3.418, 21.297], [7.451, 1.664, 19.317], [6.338, 8.737, 23.163], [5.226, 3.484, 23.456], [1.009, 3.574, 19.61], [2.285, 1.771, 19.125], [6.34, 1.734, 23.169], [5.634, 0.452, 17.525], [10.481, 6.986, 23.445], [3.569, 8.735, 20.825], [9.113, 6.989, 24.914], [6.67, 10.483, 24.981], [7.815, 8.737, 24.548], [9.066, 5.238, 22.961], [6.231, 7.114, 19.464], [1.415, 3.486, 24.983], [9.111, 10.488, 24.924], [3.812, 1.732, 22.975], [2.451, 6.922, 20.908], [0.964, 10.447, 19.587], [8.164, 4.605, 16.648], [7.817, 1.734, 24.552], [10.477, 10.488, 23.449], [3.86, 3.481, 24.932], [6.27, 10.427, 19.631], [8.817, 1.719, 20.881], [6.34, 5.237, 23.162], [6.67, 3.489, 24.977], [1.418, 6.983, 24.977], [4.957, 10.494, 21.253], [9.11, 3.487, 24.917], [0.948, 7.151, 19.535], [3.812, 5.232, 22.976], [6.306, 3.456, 19.646], [1.094, 1.737, 23.167], [6.672, 6.987, 24.976], [7.686, 10.466, 21.152], [9.993, 10.32, 15.039], [5.368, 7.424, 14.43], [5.272, 5.244, 19.508], [6.197, 9.806, 13.601], [5.63, 5.108, 15.602], [10.43, 5.284, 19.429], [2.688, 5.905, 17.847], [10.318, 3.027, 14.742], [1.175, 5.155, 15.25], [7.759, 5.282, 17.699], [2.203, 8.835, 19.285], [0.726, 10.145, 14.842], [10.205, 10.459, 21.28], [2.457, 3.52, 21.036], [9.08, 2.091, 16.726], [2.115, 0.414, 11.583], [2.422, 0.065, 21.064], [1.948, 9.934, 14.542], [2.607, 5.055, 19.02], [8.141, 4.08, 12.049], [8.583, 10.256, 12.548], [4.228, 9.089, 15.939], [7.261, 3.902, 11.002], [5.404, 1.721, 17.918], [1.553, 1.781, 17.874], [4.903, 1.765, 19.309], [8.48, 5.336, 12.372]]}, "structure_after_r2SCAN": {"cell_angstrom": [10.5, 10.5, 30.0], "elements": "O O Si O Si O Si O O O O Si O Si O O Si O O O O O O Si O O O O Si O O O Si Si Si O O Si O O Si O Si O O Si Si O O Si O Si Si O Si Si O O O O O O O O O O O Si O O Si Si O O Hf Hf O O O Hf Hf O O O O Hf Hf O Hf O Hf Hf O O O O O O O Hf Hf O O O O O O O O O Hf Hf O O O Hf Hf O O Hf O Hf O O O O Hf O Hf Hf O Hf Hf O O O O O Hf O Hf O O O O O O O Ba O B O Ba B O B O O Ba Ba O O O B Ba Ba O B B O O", "tags": "000011001110110101010000001100001000010110110011101011110100011001001010111221221112122122212111212211112111122112121222212221112221122212121221111111111111111111111111111", "positions_angstrom": [[2.664, 7.051, 7.234], [5.564, 3.476, 7.705], [6.219, 0.589, 6.735], [2.446, 10.055, 8.645], [4.164, 4.477, 12.522], [6.36, 1.481, 10.405], [6.163, 3.412, 6.205], [1.375, 8.033, 5.201], [7.766, 7.753, 12.807], [6.723, 6.623, 9.848], [10.128, 7.28, 11.825], [8.824, 4.387, 7.023], [5.0, 5.614, 11.671], [5.954, 2.959, 11.016], [7.292, 1.156, 7.847], [1.108, 5.635, 10.25], [5.41, 6.345, 5.711], [4.134, 7.054, 9.604], [6.736, 7.254, 5.402], [0.272, 10.456, 9.962], [0.376, 8.959, 7.452], [8.032, 5.595, 7.703], [9.531, 3.603, 8.263], [0.558, 3.048, 8.285], [3.46, 4.846, 8.284], [6.916, 9.828, 6.001], [3.854, 4.844, 14.01], [7.932, 9.883, 9.894], [0.179, 8.973, 5.854], [4.008, 6.889, 5.017], [3.392, 2.081, 8.305], [5.607, 4.732, 5.387], [1.397, 4.231, 10.954], [7.649, 8.38, 6.193], [3.836, 6.4, 8.161], [9.908, 4.815, 5.882], [5.872, 1.86, 5.738], [9.014, 6.732, 12.931], [5.21, 6.528, 7.31], [1.178, 8.077, 9.77], [10.339, 2.823, 13.028], [7.77, 8.082, 7.803], [5.347, 6.877, 10.709], [9.359, 6.814, 9.456], [9.162, 8.438, 5.555], [3.307, 0.58, 7.683], [7.912, 6.8, 8.771], [9.742, 6.678, 14.291], [0.372, 4.126, 12.171], [0.934, 4.253, 5.777], [2.852, 4.045, 11.608], [4.21, 3.451, 8.569], [7.254, 0.641, 9.386], [5.194, 3.121, 12.442], [0.911, 9.454, 8.926], [6.296, 8.562, 13.031], [0.987, 2.714, 5.155], [4.773, 3.418, 10.042], [1.383, 4.032, 7.306], [1.86, 5.415, 5.143], [4.829, 0.07, 7.431], [1.18, 3.073, 9.792], [8.708, 2.89, 12.631], [2.594, 0.757, 6.228], [7.766, 3.491, 6.223], [0.451, 1.49, 12.423], [0.278, 0.039, 5.348], [2.464, 6.873, 5.614], [5.449, 8.195, 11.621], [0.528, 1.597, 7.537], [0.184, 6.956, 10.342], [1.073, 1.298, 6.007], [2.365, 6.85, 17.217], [8.669, 4.777, 18.688], [9.704, 5.306, 20.447], [3.333, 8.857, 24.173], [1.862, 8.86, 22.779], [1.988, 0.618, 17.124], [9.833, 8.868, 22.572], [3.335, 1.855, 24.172], [9.568, 8.83, 20.43], [8.21, 8.954, 18.844], [10.951, 7.133, 20.903], [2.187, 10.608, 24.593], [8.473, 3.608, 20.827], [3.334, 5.353, 24.17], [11.25, 3.606, 23.057], [10.989, 1.893, 19.046], [8.587, 5.358, 24.157], [4.632, 7.106, 24.542], [5.997, 7.107, 23.067], [4.322, 1.888, 20.486], [4.631, 10.606, 24.548], [4.733, 6.596, 17.061], [8.462, 6.979, 20.372], [7.83, 6.475, 17.324], [9.834, 1.857, 22.575], [6.653, 3.102, 17.167], [1.866, 5.356, 22.774], [5.995, 10.607, 23.069], [4.498, 5.384, 20.449], [10.977, 8.881, 18.941], [5.683, 8.872, 18.89], [5.712, 7.186, 20.891], [4.579, 8.861, 22.587], [11.021, 3.631, 20.894], [1.878, 3.104, 17.129], [5.731, 3.523, 20.938], [8.218, 1.788, 18.988], [7.109, 8.858, 22.773], [5.998, 3.606, 23.066], [1.773, 3.691, 19.182], [3.043, 1.882, 18.748], [7.111, 1.855, 22.78], [6.501, 0.623, 17.182], [11.252, 7.108, 23.055], [4.353, 8.865, 20.445], [9.884, 7.11, 24.525], [7.441, 10.605, 24.591], [8.586, 8.859, 24.158], [9.837, 5.359, 22.572], [6.97, 7.232, 18.998], [2.187, 3.607, 24.593], [9.882, 10.61, 24.535], [4.583, 1.854, 22.586], [3.214, 7.061, 20.544], [1.74, 10.566, 19.226], [9.176, 4.67, 16.38], [8.589, 1.856, 24.162], [11.249, 10.61, 23.06], [4.631, 3.603, 24.542], [7.034, 10.533, 19.235], [9.595, 1.826, 20.506], [7.111, 5.358, 22.772], [7.442, 3.611, 24.588], [2.189, 7.105, 24.588], [5.722, 10.632, 20.863], [9.882, 3.609, 24.528], [1.735, 7.256, 19.162], [4.583, 5.353, 22.586], [7.085, 3.575, 19.325], [1.865, 1.858, 22.778], [7.443, 7.109, 24.586], [8.459, 10.56, 20.76], [10.328, 10.447, 14.899], [5.559, 7.908, 14.308], [6.067, 5.342, 19.184], [6.619, 10.108, 13.07], [6.276, 5.577, 15.211], [11.204, 5.419, 19.001], [3.562, 6.209, 17.554], [10.601, 3.069, 14.558], [1.052, 5.302, 15.255], [8.623, 5.334, 17.36], [2.997, 8.958, 18.88], [1.031, 10.274, 14.579], [10.975, 10.573, 20.898], [3.23, 3.655, 20.607], [9.522, 1.959, 16.48], [2.415, 0.529, 11.458], [3.186, 0.185, 20.684], [2.207, 10.026, 14.163], [3.375, 5.265, 18.628], [8.164, 4.015, 12.05], [9.024, 10.177, 12.26], [4.206, 9.121, 16.089], [7.306, 3.818, 10.983], [6.228, 1.889, 17.55], [2.326, 1.875, 17.476], [5.657, 1.928, 18.912], [8.347, 5.282, 12.481]]}, "run_times": ["melt and quench of 2 cells with the learned potential PET-MAD, 64 runs (171 atoms): 2,115 to 7,243 s each on 4 vCPUs (AMD EPYC, Intel Xeon).", "r²SCAN relaxation, 126 runs (171 atoms): 145 to 894 s each on 16 vCPUs (AMD EPYC, Intel Xeon).", "HSE06 single point, 4 runs (171 atoms): 556 to 896 s each on 16 vCPUs (AMD EPYC, Intel Xeon)."]}